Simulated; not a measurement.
{"formula": "Bi2Sn3Se6", "space_group": "R-3m", "property": "refractive index and optical absorption", "method": {"name": "r²SCAN+rVV10 by independent particles, moved to HSE06's gap, without excitons, local fields, phonons or spin–orbit coupling", "program": "dft", "known_error": "In our test on PbTe, whose gap spin–orbit coupling nearly closes, this method falsely made it a solar cell of 28% efficiency."}, "notes": ["Local fields would lower the index and the absorption most for light polarised perpendicular to its layers. In our tests on four layered semiconductors, that index less the one within the layers was 0.2 to 0.6 too high, so a large birefringence may be half the real one, and a small one many times too small or of the wrong sign. If p, d or f levels of Bi form a band edge, spin–orbit coupling mixes them, which can brighten a weak or forbidden transition, though not one that parity forbids, and can shrink the spread between polarisations.", "Coordinates of k are in the reciprocal axes of the conventional cell.", "The remaining notes are on the crystal's structure and ground state.", "Without spin–orbit coupling, the gap in r²SCAN+rVV10 of a compound of Pb, Bi or Po can be far wider than the real one, as it is in PbTe and Bi₂Te₃.", "With spin–orbit coupling a gap in r²SCAN+rVV10 is usually too narrow, so it needn't be nearer the real one than the gap without."], "caution": "Some of these results are doubtful; see the notes after them.", "values": {"refractive_index_at_long_wavelengths": 5.1, "electronic_permittivity": 26.0, "refractive_index_at_589_nm": 5.56, "refractive_index_at_589_nm_by_polarisation": {"across c": 5.29, "along c": 6.09}, "birefringence_at_long_wavelengths": 0.172, "birefringence_at_589_nm": 0.798, "abbe_number": null, "onset_of_direct_absorption_at_1_per_μm_eV": 0.59, "onset_above_band_gap_eV": 0.16, "onset_of_direct_absorption_at_10_per_μm_eV": 1.24, "direct_absorption_at_589_nm_per_μm": 59, "efficiency_of_an_ideal_solar_cell_0.5_μm_thick_by_direct_absorption_percent": 10.8}, "structure": {"cell": {"a": 4.19, "c": 60.455}, "sites": [["Bi", "6c", 0, 0, 0.4522], ["Sn", "3a", 0, 0, 0], ["Sn", "6c", 0, 0, 0.2751], ["Se", "6c", 0, 0, 0.0867], ["Se", "6c", 0, 0, 0.1894], ["Se", "6c", 0, 0, 0.3623]], "relaxed_in": "r²SCAN+rVV10", "starting_structure": "a calculated one, made by putting other elements into a structure from the Materials Project or the Crystallography Open Database and relaxing it with the learned potential PET-OMat"}, "ground_state": {"method": "r²SCAN+rVV10", "program": "dft", "energy_above_hull_meV_per_atom": 22, "magnetic_order": "none"}, "notes_on_the_results": {"notes": ["Spin–orbit coupling takes much of HSE06's gap, so this spectrum, which lacks it, may be far from the real one.", "Every transition is moved up by 0.09 eV, which makes the least direct gap 0.44 eV, as in HSE06. That is also its band gap, to within 0.02 eV.", "The transition across r²SCAN+rVV10's least direct gap, at the zone-boundary point k = (0, 0, 1.5), is weak: its Kane energy 2|p|²/m is 0.39 eV, as a mean over polarisations (0.00 across c and 1.2 along c). The first transition at that point whose mean Kane energy is 1 eV or more lies 1.03 eV higher.", "Some polarisation reaches 1 per μm at 0.50 eV, and at 0.62 eV all of them do, a spread of 0.12 eV. By axis, it is first reached at 0.62 eV across c and 0.50 eV along c.", "Up to 7 eV, the mean ε₂, smoothed, has a peak of 37 at 2.4 eV.", "Light of 589 nm lies above the direct gap, so the index there is the real part of a complex one, which we haven't tested and which can change fast with the wavelength. The mean index doesn't rise from 656 nm to 486, where it is 5.87 and 4.56, so it has no Abbe number.", "The mean indices, the absorption, its onsets and the efficiency are from n and k averaged over the three principal polarisations, whose permittivities are the eigenvalues of the complex tensor. The electronic permittivity is the mean of those eigenvalues in the static limit, and so needn't be the mean index squared. At 589 nm the three polarisations have indices of 5.29, 5.29 and 6.09, and coefficients 4πk/λ of 63, 63 and 52 per μm. Where the polarisations differ much, a real film or powder can be far from their mean, depending on its grains' size and orientation.", "Sunlight (AM1.5G) offers 66.8 mA/cm² above the band gap of 0.43 eV, of which a film 500 nm thick on a mirror, with no reflection at its front, absorbs 64.0. With only the radiative loss of a perfect absorber with that gap, a film's efficiency would be 10.8%.", "Spin–orbit coupling, which is left out, narrows the least direct gap by 0.23 eV, and may move the onsets by as much. A solar cell's efficiency could be far from this one.", "Spin–orbit coupling may invert these bands, which would make this spectrum's edge false.", "The onsets share the error of HSE06's gap. In our tests on 27 semiconductors to which it gave under 1 eV, HSE06 missed the measured gap by 0.2 eV on average."]}, "run_times": {"this_property": ["HSE06 single point with band energies, 2 runs (11 atoms, 49 k-points): 35 s (bands at 5 k-points) and 36 s (bands at 3 k-points) on 16 vCPUs (AMD EPYC).", "r²SCAN+rVV10 single point with independent-particle optics, 2 runs (11 atoms, 169 k-points): 48 s (1 k-point for the optics, 15 empty bands) and 9.5 min (55 empty bands) on 4 vCPUs (AMD EPYC).", "Together these used 60 vCPU-minutes."]}}